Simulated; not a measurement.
{"molecule": "InMe(OSiH3)", "what": "The cross section and rate for the ionisation of methyl(siloxo)indium by electrons, with its polarisability, in the gas", "formula": "CH6InOSi", "ligands": {"Me": "methyl", "OSiH3": "siloxo"}, "about": "Each species is calculated as one molecule in vacuum, in its lowest form found. Molecules are chosen to fill series, and some have never been made.", "series": ["The ions of MMe(OSiH3), in the gas", "The ions of InMeX, in the gas", "The ions of InMeₙ(OSiH3), in the gas"], "method": {"structure": "The lowest form found of the neutral, a doublet, from starts that the learned potential OrbMol-v2 proposed. It was relaxed in ωB97X-D3(BJ), in PySCF.", "cross_section": "The binary-encounter-Bethe (BEB) model of Kim and Rudd (Phys. Rev. A 50, 3954), a formula with no fitted constant, on the binding and kinetic energies of Hartree–Fock orbitals from PySCF 2.15.1. Those are in def2-TZVP. The level with the largest share (99%) of the orbital that ωB97X-D3(BJ)'s ion lacks is moved to ωB97M-V's vertical ionisation energy, as is any that lies above that, and the others keep Hartree–Fock's energies, which are often too deep. The rates depend strongly on those levels, so they're rougher than the peak. It's the total over all the ions that a collision gives, but leaves out excitation followed by autoionisation. Orbitals of like energies are listed together. Atoms beyond Ne have that basis uncontracted, and SBKJC core potentials, after Huo and Kim (Chem. Phys. Lett. 319, 576). Ionisation from those cores is left out.", "on_G₀W₀'s_levels": "The same sum, on ωB97X-D3(BJ)'s orbitals in that basis, with their binding energies from PySCF's G₀W₀ (density-fitted, by analytic continuation), and with no level moved. Each estimates a band of the photoelectron spectrum, without spin–orbit coupling, though beyond about 20 eV a real band often breaks up into satellites. Levels that DFT puts deeper than 40 eV only keep DFT's energies, and are marked so. A level's make-up is Löwdin's, in the free atoms' orbitals. Each spin has levels of its own, which only roughly stand for the ion's multiplets.", "dipole_and_polarisability": "ωB97M-V without its VV10 term, in PySCF, with all electrons in x2c-TZVPPall and diffuse functions. The polarisability is the electronic part alone, from the dipole in small static fields."}, "checks_against_measurements": ["On 13 measured peak cross sections of main-group molecules (etchants, CO2 and halides of Si, Ga, Ge and Sn), BEB on Hartree–Fock's levels is off by a mean of 1.54 Å² (20.6%), and it misses the limits that were set beforehand (20% in values, 50% in their differences, and 85% of those with the right sign). Its mean signed error is -9.8%, and its largest is 3.71 Å². Its differences between related molecules are 38% off, and 10 of the 11 that are clearly not zero have the right sign. On those 13, BEB on G₀W₀'s levels is off by 22.7%, and misses the limits too. On 7 more (alcohols, oxides of nitrogen and C2H2), which are too few to judge, the two are off by 12.5% and 20.6%, or 16.1% and 19.5% with a rough value for SiMe4.", "The rates, and the cross sections away from the peak, aren't checked.", "On 240 measured photoelectron bands up to 20 eV, of 50 small closed-shell molecules with no metal (matched in order), G₀W₀ is off by a mean of 0.24 eV (1.6%) and at most 1.0 eV, which passes the limit of 3% that was set beforehand. On 58 measured first bands of closed shells, many with heavy atoms, G₀W₀ is off by a mean of 0.15 eV (1.3%) and at most 0.5 eV, which passes the limit of 3% that was set beforehand. Radicals' aren't checked.", "On 16 measured polarisabilities (of hydrides, halides, three metallocenes and OsO4), ωB97M-V is off by a mean of 0.31 Å³ (3.6%), which passes the limit of 6% that was set beforehand, as do its trends. It had no case like this one, so this counts as unchecked."], "vertical_ionisation_energy_eV": {"ωB97M-V": 7.87, "PBE0-D3(BJ)": 7.83, "r²SCAN-D4": 7.85, "B2GP-PLYP-D3(BJ)": 7.8, "CCSD(T)": 7.82}, "Hartree–Fock_orbitals_[binding_eV,kinetic_eV,electrons]": [[8.3, 24.8, 1, "moved to the ionisation energy"], [10.6, 30.1, 1], [11.6, 31.8, 4], [12.5, 31.5, 1], [13.9, 36.9, 3], [14.2, 41.3, 1], [15.0, 36.2, 1], [15.3, 26.0, 2], [15.5, 30.7, 3], [18.8, 23.3, 2], [24.8, 38.4, 1], [25.4, 43.6, 1], [28.0, 121.2, 9], [28.4, 112.2, 1], [34.4, 72.5, 2], [97.4, 89.6, 6], [144.7, 59.7, 2], [305.5, 435.9, 2], [558.0, 794.5, 2]], "BEB_cross_section_Å²": {"8 eV": 0.0177, "10 eV": 0.298, "12 eV": 0.718, "15 eV": 1.97, "20 eV": 4.7, "30 eV": 8.46, "50 eV": 11.6, "70 eV": 12.4, "100 eV": 12.1, "200 eV": 9.74, "500 eV": 5.86, "1000 eV": 3.6}, "its_peak": {"eV": 75, "Å²": 12.4}, "BEB_rate_coefficient_for_Maxwellian_electrons_m³_per_s": {"kT = 2 eV": {"value": 4.5e-16, "with_the_methods'_highest_and_lowest_ionisation_energies": [4.5e-16, 4.6e-16]}, "kT = 3 eV": {"value": 3e-15, "with_the_methods'_highest_and_lowest_ionisation_energies": [3e-15, 3.1e-15]}, "kT = 5 eV": {"value": 1.8e-14, "with_the_methods'_highest_and_lowest_ionisation_energies": [1.8e-14, 1.8e-14]}, "kT = 10 eV": {"value": 8.7e-14, "with_the_methods'_highest_and_lowest_ionisation_energies": [8.7e-14, 8.8e-14]}}, "on_G₀W₀'s_levels": {"G₀W₀_levels_[binding_eV,kinetic_eV,electrons,make-up]": [[8.0, 29.2, 1, "34% In 5s, 26% In 5p"], [10.4, 38.9, 2, "44% O 2p, 32% H 1s"], [10.6, 39.2, 1, "49% O 2p, 38% H 1s"], [10.8, 35.0, 1, "41% H 1s, 36% O 2p"], [11.0, 33.8, 1, "28% C 2p, 21% O 2p"], [11.6, 37.5, 1, "39% C 2p, 22% O 2p"], [12.8, 32.8, 4, "43% O 2p, 28% Si 3p"], [14.0, 34.9, 1, "29% O 2p, 25% C 2p"], [14.4, 26.5, 1, "58% C 2p, 38% H 1s"], [14.4, 28.7, 3, "47% C 2p, 32% H 1s"], [14.5, 32.0, 1, "27% O 2p, 23% C 2p"], [17.3, 22.4, 2, "36% Si 3s, 34% H 1s"], [22.2, 46.4, 2, "44% C 2s, 35% H 1s"], [24.5, 118.6, 8, "96% In 4d"], [24.8, 121.1, 1, "100% In 4d"], [24.9, 106.9, 1, "86% In 4d"], [28.8, 73.0, 2, "75% O 2s"], [85.2, 89.8, 6, "100% In 4p", "DFT's"], [128.3, 60.5, 2, "99% In 4s", "DFT's"], [279.6, 435.5, 2, "99% C 1s", "DFT's"], [521.8, 793.9, 2, "100% O 1s", "DFT's"]], "BEB_cross_section_Å²": {"8 eV": 0.00113, "10 eV": 0.245, "12 eV": 0.837, "15 eV": 2.44, "20 eV": 5.54, "30 eV": 9.71, "50 eV": 13.1, "70 eV": 13.8, "100 eV": 13.5, "200 eV": 10.8, "500 eV": 6.48, "1000 eV": 3.97}, "its_peak": {"eV": 73, "Å²": 13.8}, "BEB_rate_coefficient_for_Maxwellian_electrons_m³_per_s": {"kT = 2 eV": 4.9e-16, "kT = 3 eV": 3.5e-15, "kT = 5 eV": 2.1e-14, "kT = 10 eV": 1e-13}, "agreement": "Its first level, at 7.99 eV, is 2% above ωB97M-V's vertical ionisation energy. Its peak is 12% above that on Hartree–Fock's levels, and its rate at kT = 3 eV is 15% above theirs."}, "in_ωB97M-V": {"dipole_moment_D": 3.12, "mean_polarisability_Å³": 13.4}, "atoms_in_ωB97X-D3(BJ)_Å": "In 0.000 0.000 0.000; C 0.971 1.595 -1.152; H 1.057 2.458 -0.489; H 1.964 1.231 -1.420; H 0.394 1.845 -2.039; Si 1.068 -1.571 2.806; O 1.151 -0.532 1.562; H -0.170 -2.405 2.750; H 1.059 -0.849 4.108; H 2.232 -2.499 2.805", "run_times": ["ωB97X-D3(BJ) relaxations of a neutral species, with its vibrations, and its single points in four functionals and with spin–orbit coupling, and its ions at that structure, its Hartree–Fock orbitals and its dipole in small fields, in PySCF (10 atoms): 969 s on 4 vCPUs (AMD EPYC).", "ωB97X-D3(BJ) single points of a neutral and its cation, with the neutral's Hartree–Fock orbitals and G0W0 levels, in PySCF (10 atoms): 67 s on 4 vCPUs (Intel Xeon)."]}